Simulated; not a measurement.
{"formula": "Rb3Ho2BiS6", "space_group": "C2/m", "property": "effective masses", "method": {"name": "r²SCAN+rVV10 without spin–orbit coupling or phonons, as the bare bands' conductivity masses, averaged over each edge's carriers at 300 K", "program": "Our DFT code and BoltzTraP2 26.3.1", "known_error": "Without spin–orbit coupling, masses in compounds of Tl, Pb, Bi, Po or At can be far off, and in our tests on two lead chalcogenides were about four times the measured ones or more."}, "notes": ["A carrier's mass is the harmonic mean over directions.", "The distance to the next band is the least at one k-point, among the states within 0.1 eV of the edge.", "Spin–orbit coupling on its heavy atoms can change the masses markedly.", "Real 4f levels, which are left out, can lie within the gap, and then take the place of a band edge.", "Coordinates of k are in the reciprocal axes of the conventional cell.", "The remaining notes are on the crystal's structure and ground state.", "Ho is calculated as trivalent, with its 4f electrons held in the core, so their moment and levels are left out. Its PAW file is pslibrary's, regenerated with an added f projector that was set by agreement with VASP.", "Without spin–orbit coupling, the gap in r²SCAN+rVV10 of a compound of Pb, Bi or Po can be far wider than the real one, as it is in PbTe and Bi₂Te₃."], "values": {"electron_mass_mₑ": 0.67, "electron_masses_by_direction_mₑ": {"at 14° from the normal to the ab plane": 0.59, "along b": 0.67, "at 14° from a": 0.77}, "electron_density_of_states_mass_mₑ": 1.3, "effective_density_of_conduction_states_at_300_K_per_cm3": 3.6e+19, "conduction_bottom_at": "zone-boundary point k = (0, 1, 0)", "distance_to_the_next_conduction_band_eV": 0.37, "hole_mass_mₑ": 1.5, "hole_masses_by_direction_mₑ": {"along a": 1.0, "along b": 1.2, "normal to the ab plane": 13}, "hole_density_of_states_mass_mₑ": 6.0, "effective_density_of_valence_states_at_300_K_per_cm3": 3.7e+20, "valence_top_at": "near k = (0.24, 0.03, −0.13)", "distance_to_the_next_valence_band_eV": 0.28}, "structure": {"cell": {"a": 7.037, "b": 12.185, "c": 7.953, "beta": 107.15}, "sites": [["Rb", "2a", 0, 0, 0], ["Rb", "4g", 0, 0.3364, 0], ["Ho", "4h", 0, 0.167, 0.5], ["Bi", "2d", 0, 0.5, 0.5], ["S", "4i", 0.2219, 0, 0.6948], ["S", "8j", 0.2369, 0.3285, 0.696]], "relaxed_in": "r²SCAN+rVV10", "starting_structure": "a calculated one from the Alexandria database"}, "ground_state": {"method": "r²SCAN+rVV10", "program": "our DFT code", "energy_above_hull_meV_per_atom": 0, "magnetic_order_without_4f_moments": "none"}, "run_times": {"this_property": ["Our DFT code, r²SCAN+rVV10 single point with band energies, 6 runs (12 atoms, 30 k-points): from 7 s (bands at 56 k-points) to 34 s (bands at 320 k-points) on 16 vCPUs, summing to 1.8 min.", "Our DFT code, r²SCAN+rVV10 single point with band energies (12 atoms, 30 k-points, bands at 1 k-point): 19 s on 4 vCPUs (Intel Xeon).", "BoltzTraP2, band interpolation and Boltzmann transport (12 atoms, 6 bands, 617 irreducible k-points): 30 s on 4 vCPUs (Intel Xeon).", "Together these used 31 vCPU-minutes."]}}